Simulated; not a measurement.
{"formula": "PdSe", "space_group": "P4_2/mbc", "property": "point defect", "of": {"defect": "Pd vacancy", "site": ["Pd", "8h", 0.2314, 0.3578, 0]}, "method": {"name": "r²SCAN supercell at one k-point, searched from several starting structures in PBEsol, corrected for its size, and set against HSE06's band edges", "program": "VASP 6.6.1, with our DFT code for the band edges and the permittivity, and pydefect 0.10.1 for the correction", "known_error": "This sort of defect wasn't checked systematically, but donors' levels deeper than 0.1 eV were 0.4 eV from measured ones on average, and anion vacancies' 0.6 eV; formation energies were 0.5 eV off for Schottky and Frenkel pairs, nearly all in halides, and a like calculation of neutral oxygen vacancies was 0.8 eV off."}, "notes": ["Charges from +2 to −2 were calculated, in a supercell of 96 atoms whose images lie 13.7 Å apart. There, at one mean-value k-point, away from Γ, VASP relaxed 36 defect structures with PBEsol, and then, with r²SCAN, the best at each charge that the defect held. A relaxation stops, often at its first step in the second functional, once it is predicted to gain under 4 meV more in the first or 8 meV in the second, and that gain is counted. One that runs out of steps may have up to 50 meV left. The size correction (after Kumagai and Oba) uses a static permittivity of 20 to 21 by axis, from our DFT code's perturbation theory with r²SCAN. That functional gives this crystal a direct gap of only 0.50 eV, so the permittivity is a rough one, from a coarse k-mesh that avoids the points of high symmetry. Of three sites it is on the one that is lowest at a charge of −2, by 0.00 and 0.02 eV in PBEsol. Its other charges were started only there, and on another site its levels may differ."], "caution": "Some of these results are doubtful; see the notes after them.", "structure": {"cell": {"a": 11.688, "c": 7.057}, "sites": [["Pd", "8g", 0.1128, 0.6128, 0.25], ["Pd", "8h", 0.0448, 0.1303, 0], ["Pd", "8h", 0.2314, 0.3578, 0], ["Se", "8g", 0.4036, 0.9036, 0.25], ["Se", "16i", 0.1103, 0.823, 0.2245]], "relaxed_in": "r²SCAN", "starting_structure": "a measured one from the Crystallography Open Database"}, "values": {"host_band_gap_eV": 0.92, "stable_charges": null, "transition_levels": [{"charges": "0/-1", "above_valence_band_eV": null, "below_conduction_band_eV": null}], "formation_energy_with_fermi_level_at_valence_band_top_eV": {"0": null, "-1": 1.95, "-2": 3.06}, "formation_energy_with_fermi_level_in_mid_gap_eV": 1.49, "growth_for_these_energies": {"favours_the_defect": "most", "chemical_potentials_from_elements_at_0_K_eV": {"Pd": -0.58}, "in_equilibrium_with": ["solid PdSe₂ from the Materials Project"]}, "opposite_growth": {"chemical_potentials_from_elements_at_0_K_eV": {"Pd": -0.17}, "in_equilibrium_with": ["solid Pd₁₇Se₁₅ from the Materials Project"], "adds_to_formation_energy_eV": 0.41}, "unpaired_electrons": {"-1": 1}}, "ground_state": {"method": "r²SCAN", "program": "our DFT code", "energy_above_hull_meV_per_atom": 0, "magnetic_order": "none"}, "notes_on_the_results": {"notes": ["Aligned by the mean electrostatic potential, HSE06's valence-band top lies 0.42 eV below r²SCAN's, and its conduction-band bottom 0.14 eV above r²SCAN's, whose gap is 0.35 eV with the supercell's settings. Unless it is said below, a deep level stays put while those edges move, so its depth changes by that edge's shift.", "The level (0/−1) isn't given: a further hole may well be held like the one before it, but this method can't show how deeply. At a charge of +1 the hole has a wide orbital made of the band's own states, so that hole's energy is counted from the valence-band top, and moves with it from r²SCAN to HSE06.", "At a charge of −1, with one unpaired electron and 37% of the atoms' spin on four Se, its 4 nearest Se (at first 2.43 to 2.47 Å away) move about 0.1 Å inwards. At a charge of +1, with three unpaired electrons and 41% of the atoms' spin on four Se, its 4 nearest Se (at first 2.43 to 2.47 Å away) move by up to 0.2 Å outwards and 0.1 Å inwards.", "At a charge of 0 or above, the vacancy's holes can bond the anions around it in many ways. So further starting structures brought those anions together, or moved one towards the empty site. The most promising new structures, if any, were also relaxed in r²SCAN, and count where it finds them clearly lower. A still lower one isn't ruled out. This method has missed carriers that trap themselves on low-spin Co in its oxides, so it may miss one on Pd here, and a level near a band edge may in truth be deeper. Not every starting structure settled in the search for a distortion that traps a hole at a charge of −2, so a lower state at a charge of −1 may have been missed.", "These further numbers aren't settled. By r²SCAN's own states, at +2, +1, 0, −1 and −2, (0/−1) lies 0.20 eV inside the valence band, and (+1/−1) lies 0.27 eV above the valence-band top. A carrier in a wide orbital is counted from its band edge there, and moves with it from r²SCAN to HSE06. The energy of so spread a hole depends on the cell. At its one k-point, the perfect crystal's highest filled level lies 0.10 eV below the valence-band top.", "Whether a charge more positive than 0 is stable isn't known, since that turns on an energy that this method can't give.", "These numbers aren't settled, and are only for information. The charges that came out stable are +1 and −1. With the Fermi level at the valence-band top, the formation energy came out at 1.53 eV at a charge of +2, 1.40 eV at +1 and 1.92 eV or less at 0. A bound isn't a run's energy, but that of the next charge with a weakly bound carrier added. Counted from the valence-band top, the runs put the level (+1/−1) at 0.27 eV.", "At a charge of −2, where it isn't stable, the last carriers may be the band's own, which only so small a cell holds near the defect. Each charge's spin was chosen at a k-point that splits degenerate levels, and in PBEsol unless another came close there, so a higher one may be the true one.", "Another form of this crystal is 1 meV per atom lower, so this one may be unstable to a distortion that this supercell can't hold.", "The remaining notes are on the crystal's structure and ground state.", "In r²SCAN, a gap as narrow as this crystal's is often half the real one, or less."]}, "run_times": {"this_property": ["Our DFT code, r²SCAN single point (48 atoms, 12 k-points): 3.4 min on 4 vCPUs (AMD EPYC 7R43).", "Our DFT code, HSE06 single point with band energies (48 atoms, 4 k-points, bands at 6 k-points): 9.0 min on 32 vCPUs (AMD EPYC).", "Our DFT code, HSE06 single point (48 atoms, 4 k-points): 3.1 min on 32 vCPUs (AMD EPYC).", "Our DFT code, r²SCAN single point with band energies (48 atoms, 36 k-points, bands at 4 k-points): 2.7 min on 4 vCPUs (Intel Xeon Platinum 8259CL).", "Our DFT code, r²SCAN DFPT permittivity and Born charges with their ground state (48 atoms, 8 k-points): 33 min on 16 vCPUs (AMD EPYC).", "Our DFT code, r²SCAN DFPT Γ-point phonons with their ground state (48 atoms, 8 k-points): 13 min on one H100 GPU.", "pydefect, finite-size charge corrections, 34 runs: 2 to 3 s each on 4 vCPUs, summing to 71 s.", "Its runs, timed or not, include those on the perfect crystal, and any on an element, but not those behind its hull of competing phases."]}}